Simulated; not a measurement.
{"subject": "A step of wet etching: the Al–P bond of Al(OH)₂(H₂O)–PH₂, attacked in water by water, with 3 further water molecules", "context": "The cluster is a free molecule that stands for one site of AlP, with no lattice to hold it. A metal starts with at most four neighbours here, fewer than it has in many solids, and so may react far more easily than its film. Its levels include its uptake of water, which is taken to be fast, so they aren't like for like with a nonmetal's. It can take up only the case's own few waters, which it shares with any second metal, so it may still have too few. The etchant is met in rinses and every aqueous bath. Clusters and etchants are crossed systematically, so this needn't be a workable etch, and one step's rate isn't a film's etch rate.", "cluster_smiles": "[OH][Al:1]([OH])(<-[OH2])[PH2:2]", "etchant_smiles": "[OH2:3]", "numbered_atoms": "1 is the centre, 2 leaves it, and 3 or an atom like it attacks. Protons on N, O, S and halogens are free to move, so the names are of the starting forms.", "total_charge": 0, "method": {"search": "A learned potential (OrbMol-v2), with a correction for the solvent that we fitted to DFT, searched at random for the complexes, intermediates and saddles, with protons passing directly or by way of the other molecules. It kept only paths on which the named etchant breaks the named bond, though a water may bind the centre too, and which leave the cluster's other bonds whole. So an attack by another of the molecules, on another bond or on a capping group may be faster. Most of that search ran on a quicker network that we taught to copy the potential, which then refined the lowest. A second search tried more of the waters on each metal, and other ways of sharing them and their protons, at the minima and saddles of the likelier paths, and a third did so again at those that then seemed to decide the barrier. DFT converged those that seemed clearly lower, and ωB97M-V chose among them. B3LYP-D4 binds each of a metal's ligands about 10 kJ/mol more weakly than ωB97M-V. That, and its liking for H₃O⁺, were then allowed for in choosing those forms, the paths and the side wells. All structures are closed shells, so no path by way of radicals, or of the solid's own electrons and holes, was searched.", "structures_and_vibrations": "B3LYP-D4 in PySCF, in a C-PCM continuum of water with SMD's radii (but at least 2 Å for metals), then converged the lowest candidates, followed each saddle downhill to both its ends by relaxations in short steps, and gave the vibrations, by differences of its forces. Its basis is def2-SVP on H to F, and def2-TZVP on heavier atoms without the main groups' f functions, with diffuse functions on N, chalcogens and halogens. Every structure, vibration and energy here is from DFT or beyond. ", "energies": "Final energies are single points by PySCF, in the def2-TZVPD basis with density fitting, in SMD's continuum of water at 25 °C, with SMD18's radii for Br and I and at least 2 Å for each metal. Elements past Kr have def2's scalar-relativistic core potentials, and there is no other relativity, no spin–orbit coupling and no counterpoise correction. The second continuum is C-PCM, with 1.2 times the van der Waals radii (1.32 Å for H, and at least 2.4 Å for metals) and no surface tensions. The values in a vacuum are on the same structures. There most ions with two or more negative charges don't bind their last electrons, which only the basis holds in. CCSD(T) is a composite estimate of its basis limit in a vacuum, with ωB97M-V's solvation energy added: Hartree–Fock in quadruple zeta, MP2's correlation extrapolated from triple and quadruple zeta (both by PySCF), and Psi4's DLPNO-CCSD(T) less its local MP2 in triple zeta, with its normal cut-offs, but for a tight one on pairs and looser ones on triples. The bases are jun-cc-pV(n+d)Z for H, B to F and Al to Cl, cc-pwCVnZ for the d block, and aug-cc-pwCVnZ less its highest diffuse shell for the heavier p block, with core potentials from Cu on. The d block's outer cores and the heavier p block's d shells are correlated, and other cores are frozen. On 14 small reactions of ours, the local approximation was 0.014 eV (0.6% of their mean size) from canonical CCSD(T) on average, and at most 0.04 eV (3%), and bound every complex a little too weakly.", "charges_and_bond_orders": "Charges, Wiberg's bond orders (both in intrinsic atomic orbitals) and frontier levels are ωB97M-V's in SMD. Atoms are numbered by their lines in that point's own structure, and angles are in degrees.", "free_energies": "A free energy adds to each method's energy the zero-point and thermal terms of a rigid rotor and harmonic oscillator, with Grimme's free-rotor entropy for soft modes, at 1 mol/L. Each state is the lowest arrangement that was found for it, with no symmetry number or entropy of conformers, so values are for one bond. Changes of conformer and of hydrogen bonds, the moves of protons away from an intermediate's centre or within the reactants' and products' complexes, and a metal's uptake of water are all taken to be fast.", "barriers_and_rates": "The barrier is the largest rise in free energy along the path, from the separate reactants, their complex, or any intermediate that is reached before that rise's top. B3LYP-D4, with estimated thermal terms, judges which minima off the path are so reached. But where such a minimum seemed deep enough to raise the barrier, and its way in lay within about 30 kJ/mol of that top, ωB97M-V at 25 °C settles it for all methods. Every method's barrier is along the path that is lowest by ωB97M-V, which needn't be its own lowest. Rates are Eyring's, with no tunnelling or recrossing. The continuum is that of pure water at 25 °C at every temperature, which is a rough stand-in for a hot or concentrated bath, and its own entropy is counted in the energy. Bringing molecules together costs a gas's entropy here, so a barrier from the separate reactants probably grows too fast with temperature, by roughly 15 kJ/mol in 100 K, and these rates give no reliable activation energy."}, "known_errors": "These calculations missed their check against measurements, in every method. On 31 measured rates of molecules in water, ωB97M-V's barriers are 13 kJ/mol (17%) off on average, which is over a hundredfold in rate. It orders 49 of 53 clearly different pairs of molecules' rates rightly, but its differences are about as far off as the measured ones are large. Against 19 etch rates of Si, Ge and their compounds, each taken as one site's barrier, it's 27 kJ/mol (30%) off, and orders only 16 of 21 clear pairs rightly, so it doesn't predict selectivities. Its 22 activation energies are 30 kJ/mol (51%) too low on average. No molecule tested an oxidation, fluoride's attack on Si, or any bond of Si or Ge but Si–O, and nothing tested HfO₂, ZrO₂, a low-k film or any III–V compound but AlN. For metals, ωB97M-V's barriers are 15 kJ/mol (29%) too low on average for eight exchanges on dissolved Al and Ga. Against nine etch rates of metals' oxides they are 44 (54%) too low, and order only 8 of 14 clear pairs rightly. In our own tests, three new searches in place of the one, with an earlier and less thorough way of following them up, moved 102 barriers by 4 kJ/mol (6%) on average, 13 of them by over 10, and by at most 26. Converging and vibrating the structures again in a triple-zeta basis on every atom moved 21 smaller cases' barriers by 1.2 kJ/mol (1.4%) on average, and by at most 4. The forces leave out the grid's response. Adding it, on a finer grid, moved 34 structures' free energies by 0.3 kJ/mol on average (0.4% of a typical barrier), and by at most 3.", "separate_reactants": {"about": "The zero of every level is the cluster alone at 1 mol/L, and the etchant together with its waters at 13.8 mol/L, which is pure water's 55.3 shared among such clusters, each in the continuum. Its metal has taken up no more water there, so the other levels include any that it then binds.", "cluster": {"centre": "Al2", "centre's_charge": 1.37, "centre's_neighbours": [{"atoms": "Al2–P5", "group": "PH₂, which leaves", "length_ang": 2.36, "bond_order": 0.81, "charge": -0.38}, {"atoms": "Al2–O1", "group": "OH", "length_ang": 1.745, "bond_order": 0.64, "charge": -0.99, "hydrogen_bonds_accepted": 0, "angle_from_the_leaving_atom": 114}, {"atoms": "Al2–O3", "group": "OH", "length_ang": 1.744, "bond_order": 0.65, "charge": -0.99, "hydrogen_bonds_accepted": 0, "angle_from_the_leaving_atom": 116}, {"atoms": "Al2–O4", "group": "OH₂", "length_ang": 1.909, "bond_order": 0.35, "charge": -0.7, "hydrogen_bonds_accepted": 0, "angle_from_the_leaving_atom": 111}], "highest_filled_eV": -8.719, "lowest_empty_eV": 0.568}, "etchant_with_its_waters": {"molecules": "4 H₂O", "highest_filled_eV": -11.552}}, "mechanism": "hydrolysis, in which the metal's uptake of water isn't counted as a step of its own", "lowest_path_found": [{"point": "the reactants' complex", "molecules": "AlH₆PO₃ + 4 H₂O", "free_energy_at_25_C_kJ_per_mol": {"ωB97M-V": -13.6, "PBE0-D3(BJ)": -23.7, "r²SCAN-D4": -24.9, "LC-ωPBE-D3(BJ)": -16.2, "CCSD(T)": -10.9, "ωB97M-V in C-PCM": -25.2}, "energy_without_thermal_terms_by_ωB97M-V_kJ_per_mol": -63.3, "centre": "Al2", "centre's_charge": 1.34, "centre's_neighbours": [{"atoms": "Al2–P5", "group": "PH₂, which leaves", "length_ang": 2.362, "bond_order": 0.82, "charge": -0.38}, {"atoms": "Al2–O1", "group": "OH", "length_ang": 1.76, "bond_order": 0.61, "charge": -0.94, "hydrogen_bonds_accepted": 1, "angle_from_the_leaving_atom": 118}, {"atoms": "Al2–O3", "group": "OH", "length_ang": 1.764, "bond_order": 0.59, "charge": -0.94, "hydrogen_bonds_accepted": 1, "angle_from_the_leaving_atom": 113}, {"atoms": "Al2–O4", "group": "OH₂", "length_ang": 1.844, "bond_order": 0.43, "charge": -0.76, "hydrogen_bonds_accepted": 0, "angle_from_the_leaving_atom": 105}]}, {"point": "saddle 1", "what": "Between the two ends of its descents, Al2–P5 breaks and H12 moves from O4 to P5.", "unstable_mode_per_cm": "144i", "that_mode_mostly_changes": ["P5–H12", "Al2–P5"], "free_energy_at_25_C_kJ_per_mol": {"ωB97M-V": 33.8, "PBE0-D3(BJ)": 29.3, "r²SCAN-D4": 22.2, "LC-ωPBE-D3(BJ)": 40.8, "CCSD(T)": 40.5, "ωB97M-V in C-PCM": 30.2}, "energy_without_thermal_terms_by_ωB97M-V_kJ_per_mol": -14.8, "centre": "Al2", "centre's_charge": 1.5, "centre's_neighbours": [{"atoms": "Al2–P5", "group": "PH₂, which leaves", "length_ang": 3.227, "bond_order": 0.24, "charge": -0.64}, {"atoms": "Al2–O1", "group": "OH", "length_ang": 1.73, "bond_order": 0.67, "charge": -0.98, "hydrogen_bonds_accepted": 0, "angle_from_the_leaving_atom": 87}, {"atoms": "Al2–O3", "group": "OH₂", "length_ang": 1.86, "bond_order": 0.41, "charge": -0.73, "hydrogen_bonds_accepted": 0, "angle_from_the_leaving_atom": 166}, {"atoms": "Al2–O4", "group": "OH₂", "length_ang": 1.835, "bond_order": 0.41, "charge": -0.77, "hydrogen_bonds_accepted": 0, "angle_from_the_leaving_atom": 70}, {"atoms": "Al2–O8", "group": "OH", "length_ang": 1.747, "bond_order": 0.61, "charge": -0.94, "hydrogen_bonds_accepted": 1, "angle_from_the_leaving_atom": 85}], "other_changing_bonds": [{"atoms": "P5–H12", "length_ang": 2.234, "bond_order": 0.15}]}, {"point": "the products' complex", "molecules": "AlH₅O₄ + H₃P + 3 H₂O", "free_energy_at_25_C_kJ_per_mol": {"ωB97M-V": -85.8, "PBE0-D3(BJ)": -83.1, "r²SCAN-D4": -93.6, "LC-ωPBE-D3(BJ)": -82.1, "CCSD(T)": -82.5, "ωB97M-V in C-PCM": -96.1}, "energy_without_thermal_terms_by_ωB97M-V_kJ_per_mol": -123.3, "centre": "Al2", "centre's_charge": 1.56, "centre's_neighbours": [{"atoms": "Al2–P5", "group": "PH₃, which leaves", "length_ang": 4.304, "bond_order": 0, "charge": 0.07}, {"atoms": "Al2–O1", "group": "OH", "length_ang": 1.756, "bond_order": 0.6, "charge": -0.94, "hydrogen_bonds_accepted": 1}, {"atoms": "Al2–O3", "group": "OH", "length_ang": 1.756, "bond_order": 0.6, "charge": -0.94, "hydrogen_bonds_accepted": 1}, {"atoms": "Al2–O4", "group": "OH₂", "length_ang": 1.843, "bond_order": 0.41, "charge": -0.75, "hydrogen_bonds_accepted": 0}, {"atoms": "Al2–O6", "group": "OH", "length_ang": 1.742, "bond_order": 0.66, "charge": -0.99, "hydrogen_bonds_accepted": 0}], "imaginary_modes_counted_as_real_per_cm": ["9i"]}], "barrier": {"at_25_C_kJ_per_mol": {"ωB97M-V": 47.4, "PBE0-D3(BJ)": 53.1, "r²SCAN-D4": 47.2, "LC-ωPBE-D3(BJ)": 57.0, "CCSD(T)": 51.4, "ωB97M-V in C-PCM": 55.5}, "range_over_the_methods_kJ_per_mol": 9.8, "that_range_as_percent_of_ωB97M-V's_barrier": 21, "by_ωB97M-V_it_runs": "from the reactants' complex to saddle 1", "its_parts_by_ωB97M-V_kJ_per_mol": {"energy_in_a_vacuum": 121.2, "the_continuum": -72.6, "zero_point_energy": -4.6, "thermal_enthalpy": -2.0, "minus_T_times_entropy": 5.5}, "the_same_rise_by_the_structures'_B3LYP-D4_kJ_per_mol": 61.5}, "rates": [{"celsius": 25, "barrier_by_ωB97M-V_kJ_per_mol": 47.4, "log10_of_the_rate_per_second_in_pure_water": {"ωB97M-V": 4.5, "PBE0-D3(BJ)": 3.5, "r²SCAN-D4": 4.5, "LC-ωPBE-D3(BJ)": 2.8, "CCSD(T)": 3.8, "ωB97M-V in C-PCM": 3.1}}, {"celsius": 80, "barrier_by_ωB97M-V_kJ_per_mol": 48.2, "log10_of_the_rate_per_second_in_pure_water": {"ωB97M-V": 5.7, "PBE0-D3(BJ)": 4.9, "r²SCAN-D4": 5.8, "LC-ωPBE-D3(BJ)": 4.3, "CCSD(T)": 5.1, "ωB97M-V in C-PCM": 4.5}}, {"celsius": 160, "barrier_by_ωB97M-V_kJ_per_mol": 57.7, "log10_of_the_rate_per_second_in_pure_water": {"ωB97M-V": 6.0, "PBE0-D3(BJ)": 6.3, "r²SCAN-D4": 7.0, "LC-ωPBE-D3(BJ)": 5.1, "CCSD(T)": 5.2, "ωB97M-V in C-PCM": 6.0}}], "another_path": {"mechanism": "hydrolysis, in which the metal's uptake of water isn't counted as a step of its own", "points": ["the reactants' complex", {"point": "saddle 2", "what": "Between the two ends of its descents, H20 moves from O9 to O8 and H21 moves from O8 to P5.", "unstable_mode_per_cm": "1163i", "that_mode_mostly_changes": ["O8–H21", "P5–H21"], "free_energy_at_25_C_kJ_per_mol": {"ωB97M-V": 35.6, "PBE0-D3(BJ)": 15.2, "r²SCAN-D4": 9.0, "LC-ωPBE-D3(BJ)": 25.2, "CCSD(T)": 40.4, "ωB97M-V in C-PCM": 24.2}, "energy_without_thermal_terms_by_ωB97M-V_kJ_per_mol": -9.7, "centre": "Al2", "centre's_charge": 1.39, "centre's_neighbours": [{"atoms": "Al2–P5", "group": "PH₂, which leaves", "length_ang": 2.408, "bond_order": 0.64, "charge": -0.14}, {"atoms": "Al2–O1", "group": "OH", "length_ang": 1.765, "bond_order": 0.58, "charge": -0.95, "hydrogen_bonds_accepted": 1, "angle_from_the_leaving_atom": 104}, {"atoms": "Al2–O3", "group": "OH", "length_ang": 1.764, "bond_order": 0.58, "charge": -0.94, "hydrogen_bonds_accepted": 1, "angle_from_the_leaving_atom": 107}, {"atoms": "Al2–O4", "group": "OH", "length_ang": 1.75, "bond_order": 0.65, "charge": -0.99, "hydrogen_bonds_accepted": 0, "angle_from_the_leaving_atom": 113}], "other_changing_bonds": [{"atoms": "P5–H21", "length_ang": 1.705, "bond_order": 0.53}, {"atoms": "O8–H21", "length_ang": 1.248, "bond_order": 0.39}]}, {"point": "intermediate 1", "what": "an intermediate with the bond whole, and no new group other than water on the metal", "molecules": "AlH₆PO₃ + 4 H₂O", "free_energy_at_25_C_kJ_per_mol": {"ωB97M-V": -21.0, "PBE0-D3(BJ)": -24.5, "r²SCAN-D4": -28.3, "LC-ωPBE-D3(BJ)": -28.7, "CCSD(T)": -21.5, "ωB97M-V in C-PCM": -26.3}, "energy_without_thermal_terms_by_ωB97M-V_kJ_per_mol": -63.4, "centre": "Al2", "centre's_charge": 1.45, "centre's_neighbours": [{"atoms": "Al2–P5", "group": "PH₃, which leaves", "length_ang": 2.469, "bond_order": 0.52, "charge": 0.22}, {"atoms": "Al2–O1", "group": "OH", "length_ang": 1.744, "bond_order": 0.61, "charge": -0.95, "hydrogen_bonds_accepted": 1, "angle_from_the_leaving_atom": 104}, {"atoms": "Al2–O3", "group": "OH", "length_ang": 1.746, "bond_order": 0.6, "charge": -0.94, "hydrogen_bonds_accepted": 1, "angle_from_the_leaving_atom": 105}, {"atoms": "Al2–O4", "group": "OH", "length_ang": 1.735, "bond_order": 0.66, "charge": -0.98, "hydrogen_bonds_accepted": 0, "angle_from_the_leaving_atom": 105}], "imaginary_modes_counted_as_real_per_cm": ["12i"]}, {"point": "saddle 3", "what": "Between the two ends of its descents, Al2–P5 breaks.", "unstable_mode_per_cm": "49i", "that_mode_mostly_changes": ["Al2–P5"], "free_energy_at_25_C_kJ_per_mol": {"ωB97M-V": -21.8, "PBE0-D3(BJ)": -18.3, "r²SCAN-D4": -30.5, "LC-ωPBE-D3(BJ)": -23.3, "CCSD(T)": -16.1, "ωB97M-V in C-PCM": -31.5}, "energy_without_thermal_terms_by_ωB97M-V_kJ_per_mol": -74.8, "note": "By ωB97M-V, with the thermal terms, it lies under a neighbouring minimum, and so is no barrier from that side.", "centre": "Al2", "centre's_charge": 1.41, "centre's_neighbours": [{"atoms": "Al2–P5", "group": "PH₃, which leaves", "length_ang": 2.686, "bond_order": 0.39, "charge": 0.19}, {"atoms": "Al2–O1", "group": "OH", "length_ang": 1.795, "bond_order": 0.57, "charge": -1.0, "hydrogen_bonds_accepted": 0, "angle_from_the_leaving_atom": 82}, {"atoms": "Al2–O3", "group": "OH", "length_ang": 1.78, "bond_order": 0.57, "charge": -0.94, "hydrogen_bonds_accepted": 1, "angle_from_the_leaving_atom": 106}, {"atoms": "Al2–O4", "group": "OH", "length_ang": 1.79, "bond_order": 0.57, "charge": -0.94, "hydrogen_bonds_accepted": 1, "angle_from_the_leaving_atom": 130}, {"atoms": "Al2–O8", "group": "OH₂", "length_ang": 1.928, "bond_order": 0.36, "charge": -0.74, "hydrogen_bonds_accepted": 0, "angle_from_the_leaving_atom": 82}]}, "the products' complex"], "barrier_at_25_C_kJ_per_mol": {"ωB97M-V": 49.2, "PBE0-D3(BJ)": 39.0, "r²SCAN-D4": 33.9, "LC-ωPBE-D3(BJ)": 41.3, "CCSD(T)": 51.3, "ωB97M-V in C-PCM": 49.5}}, "net_reaction": {"about": "That bond's reaction with the neutral reagent, between separate molecules in the continuum with no explicit water, each at 1 mol/L but for water, which is pure. Against eight measured equilibria, ωB97M-V's net reactions are 28 kJ/mol (109%) too favourable for the four in which HF replaces a borate's OH, and 6 (47%) off on average for the rest.", "smiles": "O + [OH][Al]([OH])(<-[OH2])[PH2] >> P + [OH][Al]([OH])([OH])<-[OH2]", "free_energy_at_25_C_kJ_per_mol": {"ωB97M-V": -95.0, "PBE0-D3(BJ)": -80.6, "r²SCAN-D4": -92.2, "LC-ωPBE-D3(BJ)": -86.0, "CCSD(T)": -93.1, "ωB97M-V in C-PCM": -97.5}, "energy_without_thermal_terms_by_ωB97M-V_kJ_per_mol": -75.9}, "other_saddles_or_held_points": {"about": "These are the structures' own B3LYP-D4 energies, with no thermal terms, above the reactants' complex. None is on the paths above.", "list": [{"between": ["the products' complex", "an intermediate with the bond broken, and no new group other than water on the metal"], "is_a_saddle": true, "energy_kJ_per_mol": 67.2, "changing_bonds_ang": ["P–H 2.76"]}]}, "starts_in_the_search": 10970, "series": ["Al(OH)₂(H₂O) bound to an element of group V, in which what changes is the group that leaves", "M(OH)₂(H₂O)–PH₂, in which what changes is the element M", "Al(OH)₂(H₂O)–PH₂ with each etchant"], "structures_ang": {"the separate cluster": ["O 0.101 -1.007 1.812", "Al 0.025 -0.555 0.128", "O 0.577 -1.801 -0.960", "O 1.536 0.599 -0.050", "P -1.968 0.542 -0.502", "H -0.413 -0.489 2.446", "H -0.078 -2.422 -1.308", "H 1.779 0.935 -0.931", "H 1.648 1.335 0.578", "H -1.401 1.230 -1.612", "H -1.808 1.633 0.399"], "the reactants' complex": ["O -2.195 0.783 -0.278", "Al -0.602 0.268 -0.823", "O -0.466 -1.483 -0.659", "O 0.605 0.904 0.417", "P 0.171 1.066 -2.907", "O 3.023 0.003 0.090", "O -2.724 0.402 2.330", "O 2.081 -2.326 -0.916", "O -0.113 0.768 2.915", "H -2.513 1.650 -0.564", "H -1.101 -2.031 -1.140", "H 1.572 0.613 0.307", "H 0.367 0.846 1.404", "H -0.434 2.352 -2.818", "H -0.889 0.498 -3.669", "H 3.521 0.496 -0.580", "H 2.790 -0.866 -0.335", "H -3.063 -0.500 2.437", "H -2.590 0.517 1.348", "H 1.118 -2.071 -0.867", "H 2.262 -2.452 -1.859", "H 0.263 -0.010 3.355", "H -1.083 0.573 2.812"], "saddle 1": ["O -2.157 -1.254 1.809", "Al -0.920 -0.466 0.891", "O 0.100 -1.942 0.402", "O -1.401 0.001 -0.818", "P -2.772 2.176 0.957", "O 2.857 0.507 0.824", "O 2.163 -1.301 -0.989", "O 0.287 0.566 1.621", "O 0.495 0.219 -2.559", "H -2.819 -0.705 2.250", "H 0.290 -2.624 1.067", "H -1.902 0.865 -0.629", "H -0.688 0.128 -1.541", "H -4.029 2.071 0.290", "H -2.335 3.289 0.179", "H 3.087 1.375 0.460", "H 1.917 0.596 1.146", "H 2.847 -1.946 -1.227", "H 2.580 -0.636 -0.367", "H 0.945 -1.792 -0.153", "H -0.006 1.429 1.945", "H 0.281 -0.193 -3.411", "H 1.179 -0.362 -2.148"], "the products' complex": ["O -1.318 -0.600 1.181", "Al 0.433 -0.577 1.309", "O 1.247 -2.065 0.854", "O 0.953 0.520 -0.079", "P 0.057 3.639 0.527", "O 0.917 0.154 2.814", "O 0.146 -0.333 -2.329", "O 1.255 -2.762 -1.755", "O -2.375 -0.598 -1.295", "H -1.827 -1.096 1.837", "H 1.203 -2.819 1.457", "H 0.655 0.232 -1.033", "H 0.749 1.482 0.025", "H -0.267 4.611 -0.451", "H -1.141 3.766 1.273", "H -2.934 0.189 -1.380", "H 1.851 0.118 3.060", "H -0.812 -0.428 -2.094", "H 0.513 -1.252 -2.261", "H 0.659 -3.517 -1.874", "H 1.246 -2.575 -0.776", "H -2.045 -0.585 -0.354", "H 0.835 4.496 1.344"], "saddle 2": ["O -0.945 -0.679 2.150", "Al -1.441 0.763 1.262", "O 0.020 1.746 1.172", "O -2.762 1.688 1.940", "P -1.898 -0.032 -0.964", "O 2.199 0.040 -2.315", "O 2.289 0.607 0.351", "O 0.346 -1.781 -1.707", "O 1.124 -1.894 0.825", "H -1.636 -1.293 2.433", "H -0.065 2.642 0.817", "H 1.852 0.799 -2.809", "H -3.655 1.325 1.871", "H -3.163 -0.656 -1.013", "H -2.131 1.045 -1.847", "H 1.029 -1.132 -2.053", "H 2.288 0.355 -1.379", "H 3.043 1.028 0.788", "H 1.472 1.088 0.674", "H 0.640 -1.945 -0.753", "H -0.660 -1.067 -1.516", "H 0.348 -1.540 1.333", "H 1.708 -1.108 0.742"], "intermediate 1": ["O -1.049 -0.745 2.095", "Al -1.415 0.808 1.391", "O 0.045 1.767 1.404", "O -2.813 1.698 1.903", "P -1.809 0.304 -0.993", "O 1.853 0.078 -2.426", "O 2.197 0.678 0.237", "O 0.994 -2.525 -1.674", "O 1.250 -1.849 1.036", "H -1.766 -1.387 2.198", "H -0.033 2.710 1.201", "H 1.120 0.616 -2.762", "H -3.669 1.250 1.947", "H -2.968 -0.438 -1.288", "H -1.956 1.411 -1.848", "H 1.263 -1.656 -2.040", "H 1.980 0.376 -1.493", "H 3.002 1.115 0.551", "H 1.436 1.150 0.675", "H 1.024 -2.375 -0.701", "H -0.815 -0.442 -1.649", "H 0.404 -1.523 1.427", "H 1.726 -1.020 0.810"], "saddle 3": ["O -0.791 -2.204 1.482", "Al 0.257 -1.115 0.514", "O 1.121 -0.145 1.731", "O 1.038 -2.426 -0.422", "P -2.086 0.132 0.103", "O 0.448 2.663 -0.874", "O 1.196 -1.658 -2.963", "O 0.843 0.061 -0.896", "O 0.497 2.464 1.815", "H -1.283 -1.804 2.212", "H 1.021 -0.474 2.635", "H 0.435 2.724 0.119", "H 0.824 -3.319 -0.121", "H -2.888 0.320 1.249", "H -2.287 1.386 -0.516", "H 0.656 1.047 -0.955", "H -0.443 2.917 -1.158", "H 0.393 -1.885 -3.455", "H 1.133 -2.161 -2.105", "H 0.927 -0.327 -1.801", "H -2.999 -0.628 -0.660", "H 0.758 1.499 1.824", "H 1.228 2.933 2.244"]}, "run_times": ["search by a learned potential (OrbMol-v2) plus a model of solvation, 6 runs (11 to 23 atoms): 80 to 1,883 s each on 16 vCPUs (AMD EPYC).", "convergence of saddles, with the descents to their ends, by B3LYP-D4 in C-PCM water, in PySCF, 8 runs (23 atoms): 308 to 1,331 s each on 8 vCPUs (AMD EPYC, Intel Xeon).", "relaxation of the lowest candidates by B3LYP-D4 in C-PCM water, in PySCF, 7 runs (23 atoms): 36 to 2,309 s each on 8 vCPUs (AMD EPYC, Intel Xeon).", "vibrations by B3LYP-D4 in C-PCM water, in PySCF, 6 runs (23 atoms): 408 to 595 s each on 16 vCPUs (AMD EPYC, Intel Xeon).", "def2-TZVPD single points in PySCF, in four functionals in SMD water, and in ωB97M-V also in C-PCM and a vacuum, 12 runs (3 to 23 atoms): 18 to 742 s each on 4 vCPUs (AMD EPYC, Intel Xeon).", "relaxation of the lowest candidates by B3LYP-D4 in C-PCM water, in PySCF, 5 runs (3 to 12 atoms): 14 to 306 s each on 4 vCPUs (AMD EPYC).", "vibrations by B3LYP-D4 in C-PCM water, in PySCF, 5 runs (3 to 12 atoms): 7 to 270 s each on 4 vCPUs (AMD EPYC, Intel Xeon).", "search by a learned potential (OrbMol-v2) plus a model of solvation, 3 runs (3 to 10 atoms): 10 to 229 s each on 4 vCPUs (AMD EPYC)."]}